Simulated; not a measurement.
{"material": "amorphous SiO₂/largely crystalline HfO₂ with an oxide layer of 50% Lu and 50% V", "family": "dipole layers between amorphous silica and largely crystalline hafnia", "design": {"dopant": "V", "codopant": "Lu", "share": 50}, "added_cations_1e14_per_cm2": {"Lu": 3.63, "V": 3.63}, "method": "Learned potentials made this structure. NEP89 quenched the two films, and PET-MAD relaxed them, and then, with every mass set to 25 u, melted the middle of the stack at 5000 K, held it at 3200 K for 4.5 ps, cooled it to 1400 K in 9 ps and then to 100 K, and relaxed it. r²SCAN at 500 eV (PAW, Γ point, dipole correction) then relaxed it for up to 12 steps, towards 0.12 eV/Å. Atoms tagged 0 stayed where the potentials put them, and those tagged 2 moved as one body. The undoped stacks' and crystalline oxides' values were calculated beforehand in the DFT code, with the same PAW files. A threshold shift is the vacuum step of a blank, which is the same stack with a layer of HfO₂, less this stack's.", "check_against_measurements": "This method missed its check: for six elements, differences between mean shifts were 0.32 V off, where 0.25 was allowed and predicting no change gives 0.44. That supports a large change's direction, and not its size. The other quantities are unchecked. No measured shift was compared for Lu. No measured shift was compared for V.", "limits": "There is no silicon channel, gate metal or fixed charge, and the layer was put at the interface by hand. The potentials have no explicit long-range electrostatics. PET-MAD's energies favour large dipoles more than r²SCAN's do, so it probably exaggerates differences between layers. The slab's free faces can set its gap. The melt's height is fixed by an assumed volume for each oxide, which the added thickness mostly repeats.", "note": "This is one small glass. Its step scatters from glass to glass by 0.6 to 1.2 V, depending on the layer, so only the mean of many is a prediction. A state's shares are as the DFT code divides it among the atoms, and another division would give other shares.", "zero_of_the_shifts": "The blank only adds HfO₂ to HfO₂, which should shift nothing, yet its vacuum step lies 0.26 ± 0.05 V from that of the stack with no layer, for an unknown cause. So the zero of these shifts is unsure by about that much, and those from the blank were mostly more negative than the measured ones. This layer's mean shift is negative from the blank and positive from the stack with no layer, so the calculation doesn't show which way it moves a threshold.", "threshold_shift_of_all_cells_V": {"mean": -0.132, "standard_error": 0.076, "cells": 128, "mean_from_the_stack_with_no_layer": 0.132}, "r2SCAN": {"vacuum_step_hafnia_less_silica_eV": -0.853, "slab_gap_eV": 2.373, "highest_filled_state_shares": {"O": 0.92, "Si": 0.0, "Hf": 0.04, "V": 0.01, "Lu": 0.03}, "lowest_empty_state_shares": {"O": 0.27, "Si": 0.0, "Hf": 0.01, "V": 0.71, "Lu": 0.01}, "threshold_shift_V": -0.562, "largest_force_left_eV_per_angstrom": 0.405, "dopants": {"Lu": {"effective_coordination_number": 5.15, "oxygen_bond_angstrom": 2.18, "share_of_its_oxygens_on_Si": 0.23, "share_of_its_oxygens_on_Hf": 0.64}, "V": {"effective_coordination_number": 3.77, "oxygen_bond_angstrom": 1.697, "share_of_its_oxygens_on_Si": 0.21, "share_of_its_oxygens_on_Hf": 0.29}}, "Si_O_Si_bridges": 45, "oxygens_on_one_Si": 6, "O_O_bonds": 0}, "structure_from_the_learned_potentials": {"cell_angstrom": [10.5, 10.5, 29.0], "elements": "O O O O O Si Si O Si Si Si O Si Si O O O Si O Si Si O O Si Si Si O O O O O Si O O O O O O O O Si O O O Si O O O O O O O O Si O O O Si Si O Si Si Si O Si O Si O O O O O Hf O O O Hf O Hf O O O O O O O Hf O O O Hf Hf O O O O Hf O O O O O O Hf Hf O Hf O Hf O O Hf O O Hf Hf O O Hf O Hf O Hf O Hf O Hf O O Hf O Hf O O Hf O O O O O O O Hf Hf V Lu O O O O Lu O O O O O O Lu O O V O V V O O Lu O", "tags": "101011000000111100101101001100010011001110100001010111001011010010110110211222221212112212212221212111111112222111222112211211122212121221211211111111111111111111111111", "positions_angstrom": [[9.586, 7.368, 10.116], [6.463, 9.793, 5.008], [8.411, 5.88, 11.993], [7.145, 3.904, 5.389], [5.844, 5.224, 12.188], [9.293, 0.797, 8.746], [5.062, 9.721, 5.846], [4.737, 3.018, 5.932], [2.286, 0.317, 5.926], [1.471, 7.931, 7.195], [6.609, 5.971, 8.282], [3.157, 4.156, 7.662], [1.786, 4.933, 11.613], [9.661, 5.991, 10.972], [1.225, 8.166, 8.806], [3.242, 5.468, 12.309], [5.326, 6.929, 7.907], [5.747, 4.28, 6.124], [1.162, 8.254, 13.924], [3.699, 2.698, 7.122], [0.115, 8.624, 9.91], [4.472, 3.368, 10.869], [3.79, 0.089, 5.29], [4.528, 4.321, 12.19], [8.681, 3.822, 5.957], [6.807, 9.943, 8.276], [9.826, 9.949, 9.441], [2.93, 9.31, 12.52], [4.597, 8.189, 5.737], [6.177, 4.528, 7.675], [0.676, 4.201, 8.301], [3.873, 2.159, 9.894], [8.748, 3.639, 7.577], [8.982, 10.395, 5.069], [0.556, 5.983, 11.824], [6.8, 5.88, 9.858], [1.889, 9.407, 6.638], [8.011, 6.479, 7.561], [9.743, 2.171, 9.48], [7.655, 0.772, 8.702], [2.124, 4.061, 8.9], [4.516, 2.015, 8.341], [4.43, 3.628, 13.623], [9.978, 0.842, 7.286], [9.97, 1.032, 5.67], [5.452, 10.163, 7.386], [8.366, 7.775, 5.246], [2.344, 2.596, 9.572], [2.732, 6.909, 6.943], [0.72, 8.934, 11.361], [0.962, 0.732, 5.062], [1.42, 3.529, 12.203], [3.816, 0.819, 10.797], [1.255, 9.441, 12.802], [9.45, 2.54, 5.31], [2.49, 1.681, 6.8], [6.618, 7.676, 11.771], [7.912, 9.303, 5.587], [6.62, 9.195, 11.255], [6.44, 9.16, 9.638], [9.066, 6.73, 6.301], [6.918, 6.147, 11.442], [4.341, 6.862, 6.598], [4.889, 5.607, 5.692], [3.997, 0.038, 12.219], [9.337, 5.275, 5.619], [9.748, 3.662, 8.845], [5.37, 9.754, 12.09], [0.046, 7.358, 6.631], [2.262, 5.15, 10.064], [9.432, 4.708, 10.022], [7.828, 9.237, 7.221], [9.615, 9.406, 22.452], [1.664, 9.359, 19.872], [6.258, 7.126, 17.19], [0.228, 0.657, 22.172], [6.947, 7.656, 23.542], [5.796, 2.406, 23.982], [4.356, 2.405, 22.462], [2.987, 9.398, 23.924], [6.938, 9.396, 19.576], [0.543, 5.907, 23.988], [7.117, 9.807, 16.825], [5.796, 5.91, 23.982], [2.244, 6.355, 15.282], [7.796, 7.985, 14.934], [6.948, 4.157, 23.548], [2.986, 5.901, 23.936], [1.478, 0.82, 18.241], [0.229, 4.155, 22.175], [9.613, 2.407, 22.454], [2.725, 7.699, 19.856], [2.95, 0.655, 21.977], [5.476, 4.155, 22.166], [2.987, 2.397, 23.941], [6.782, 6.123, 19.947], [9.614, 5.907, 22.45], [4.092, 5.827, 20.344], [0.544, 2.404, 23.992], [9.312, 2.456, 20.342], [6.838, 2.24, 19.543], [4.051, 2.457, 20.306], [1.582, 6.011, 19.895], [5.231, 5.864, 18.648], [0.641, 7.279, 15.82], [9.362, 9.436, 20.356], [8.312, 3.894, 16.328], [5.477, 7.653, 22.156], [4.359, 5.903, 22.461], [2.953, 7.643, 21.976], [8.235, 2.41, 23.92], [0.053, 5.829, 18.5], [8.269, 0.234, 14.484], [4.11, 4.191, 18.273], [1.696, 7.652, 23.561], [1.694, 4.152, 23.568], [8.204, 4.156, 21.963], [4.147, 9.425, 20.283], [8.07, 7.715, 19.918], [8.203, 0.661, 21.962], [6.944, 0.657, 23.545], [9.996, 5.816, 16.437], [2.911, 0.701, 19.782], [8.235, 9.407, 23.912], [2.726, 4.096, 19.846], [1.563, 2.372, 20.246], [8.072, 0.654, 19.868], [2.951, 4.144, 21.984], [0.545, 9.404, 23.989], [4.36, 9.403, 22.454], [4.471, 0.757, 18.324], [1.696, 0.653, 23.563], [1.248, 4.064, 18.347], [0.232, 7.657, 22.167], [7.898, 4.141, 19.807], [5.796, 9.406, 23.975], [8.236, 5.91, 23.914], [9.327, 0.784, 18.358], [8.206, 7.654, 21.96], [7.043, 2.442, 16.668], [9.212, 3.974, 18.231], [5.474, 0.657, 22.16], [0.242, 2.335, 18.76], [5.487, 2.575, 17.913], [3.724, 2.344, 14.608], [3.181, 7.19, 13.741], [9.906, 9.159, 16.221], [6.634, 4.42, 18.172], [7.898, 10.078, 11.682], [1.236, 7.542, 17.717], [5.312, 9.34, 18.281], [9.586, 3.064, 15.218], [9.053, 2.079, 12.429], [4.075, 7.574, 18.36], [9.294, 7.569, 18.448], [9.332, 5.732, 20.25], [6.497, 1.742, 12.835], [0.101, 9.466, 18.428], [2.139, 2.609, 14.89], [0.8, 0.369, 13.258], [7.896, 0.978, 12.841], [7.099, 5.297, 15.338], [8.282, 9.511, 15.683], [6.532, 6.871, 15.513], [3.883, 0.925, 13.554], [4.471, 2.28, 16.084], [0.331, 2.384, 13.63], [5.107, 7.186, 14.666]]}, "structure_after_r2SCAN": {"cell_angstrom": [10.5, 10.5, 29.0], "elements": "O O O O O Si Si O Si Si Si O Si Si O O O Si O Si Si O O Si Si Si O O O O O Si O O O O O O O O Si O O O Si O O O O O O O O Si O O O Si Si O Si Si Si O Si O Si O O O O O Hf O O O Hf O Hf O O O O O O O Hf O O O Hf Hf O O O O Hf O O O O O O Hf Hf O Hf O Hf O O Hf O O Hf Hf O O Hf O Hf O Hf O Hf O Hf O O Hf O Hf O O Hf O O O O O O O Hf Hf V Lu O O O O Lu O O O O O O Lu O O V O V V O O Lu O", "tags": "101011000000111100101101001100010011001110100001010111001011010010110110211222221212112212212221212111111112222111222112211211122212121221211211111111111111111111111111", "positions_angstrom": [[9.652, 7.39, 10.148], [6.463, 9.793, 5.008], [8.427, 5.956, 11.987], [7.145, 3.904, 5.389], [5.88, 5.236, 12.185], [9.319, 0.791, 8.756], [5.062, 9.721, 5.846], [4.737, 3.018, 5.932], [2.286, 0.317, 5.926], [1.471, 7.931, 7.195], [6.609, 5.971, 8.282], [3.157, 4.156, 7.662], [1.864, 4.958, 11.631], [9.694, 5.995, 10.977], [1.265, 8.148, 8.793], [3.345, 5.489, 12.267], [5.326, 6.929, 7.907], [5.747, 4.28, 6.124], [1.625, 8.009, 13.708], [3.699, 2.698, 7.122], [0.189, 8.63, 9.907], [4.549, 3.4, 10.804], [3.79, 0.089, 5.29], [4.578, 4.309, 12.146], [8.681, 3.822, 5.957], [6.807, 9.943, 8.276], [9.908, 9.959, 9.437], [3.275, 9.233, 12.35], [4.597, 8.189, 5.737], [6.177, 4.528, 7.675], [0.676, 4.201, 8.301], [3.898, 2.187, 9.882], [8.748, 3.639, 7.577], [8.982, 10.395, 5.069], [0.572, 5.913, 11.832], [6.823, 5.88, 9.852], [1.889, 9.407, 6.638], [8.011, 6.479, 7.561], [9.755, 2.178, 9.469], [7.676, 0.754, 8.725], [2.126, 4.073, 8.904], [4.516, 2.015, 8.341], [4.528, 3.577, 13.553], [9.978, 0.842, 7.286], [9.97, 1.032, 5.67], [5.452, 10.163, 7.386], [8.366, 7.775, 5.246], [2.362, 2.615, 9.587], [2.732, 6.909, 6.943], [0.929, 8.915, 11.292], [0.962, 0.732, 5.062], [1.641, 3.524, 12.227], [3.882, 0.865, 10.798], [1.61, 9.281, 12.702], [9.45, 2.54, 5.31], [2.49, 1.681, 6.8], [6.511, 7.678, 11.735], [7.912, 9.303, 5.587], [6.764, 9.182, 11.208], [6.488, 9.116, 9.611], [9.066, 6.73, 6.301], [6.936, 6.165, 11.426], [4.341, 6.862, 6.598], [4.889, 5.607, 5.692], [4.202, 0.081, 12.18], [9.337, 5.275, 5.619], [9.746, 3.67, 8.846], [5.65, 9.966, 12.03], [0.046, 7.358, 6.631], [2.282, 5.169, 10.06], [9.419, 4.725, 10.015], [7.828, 9.237, 7.221], [10.194, 9.344, 22.187], [2.224, 9.34, 19.732], [6.884, 7.02, 16.978], [0.806, 0.594, 21.908], [7.525, 7.594, 23.278], [6.374, 2.344, 23.717], [4.934, 2.342, 22.198], [3.566, 9.336, 23.66], [7.495, 9.344, 19.335], [1.122, 5.844, 23.723], [7.796, 9.603, 16.628], [6.374, 5.847, 23.717], [3.259, 6.767, 15.335], [8.566, 7.767, 14.807], [7.526, 4.095, 23.283], [3.564, 5.839, 23.671], [2.009, 0.737, 17.997], [0.807, 4.092, 21.911], [10.191, 2.344, 22.19], [3.281, 7.654, 19.583], [3.529, 0.592, 21.712], [6.054, 4.092, 21.902], [3.565, 2.335, 23.676], [7.353, 6.048, 19.675], [10.192, 5.844, 22.186], [4.659, 5.792, 20.088], [1.122, 2.342, 23.727], [9.896, 2.403, 20.082], [7.378, 2.206, 19.444], [4.663, 2.402, 19.964], [2.146, 5.932, 19.692], [5.778, 5.8, 18.394], [1.437, 7.361, 15.72], [9.913, 9.368, 20.093], [8.544, 3.54, 16.24], [6.056, 7.59, 21.892], [4.937, 5.84, 22.197], [3.532, 7.58, 21.712], [8.813, 2.348, 23.655], [0.647, 5.794, 18.265], [8.858, 0.03, 14.298], [4.587, 4.178, 18.043], [2.274, 7.59, 23.297], [2.272, 4.089, 23.303], [8.782, 4.094, 21.698], [4.721, 9.336, 20.014], [8.629, 7.649, 19.648], [8.782, 0.598, 21.698], [7.523, 0.595, 23.281], [10.948, 5.813, 16.212], [3.418, 0.592, 19.541], [8.813, 9.345, 23.648], [3.238, 4.073, 19.607], [2.141, 2.302, 19.974], [8.604, 0.604, 19.623], [3.529, 4.082, 21.719], [1.123, 9.342, 23.724], [4.939, 9.34, 22.189], [4.934, 0.616, 18.069], [2.274, 0.59, 23.299], [1.764, 4.012, 18.125], [0.81, 7.595, 21.903], [8.452, 4.094, 19.575], [6.374, 9.344, 23.711], [8.814, 5.848, 23.65], [9.853, 0.74, 18.111], [8.784, 7.592, 21.696], [7.363, 2.077, 16.673], [9.696, 3.902, 17.945], [6.052, 0.594, 21.896], [0.782, 2.282, 18.499], [5.85, 2.473, 17.949], [3.963, 2.3, 14.631], [3.906, 7.266, 13.521], [10.63, 9.131, 16.048], [7.123, 4.279, 17.948], [8.142, 9.903, 11.602], [1.877, 7.578, 17.704], [5.886, 9.256, 18.021], [9.878, 2.792, 15.125], [9.488, 1.865, 12.261], [4.658, 7.513, 18.099], [9.833, 7.493, 18.155], [9.895, 5.68, 19.994], [6.967, 1.669, 12.935], [0.66, 9.437, 18.262], [2.378, 2.491, 14.991], [1.229, 0.19, 13.27], [8.306, 0.822, 12.755], [7.618, 5.096, 15.187], [8.973, 9.329, 15.515], [7.212, 6.728, 15.328], [4.108, 0.872, 13.567], [4.828, 2.328, 16.021], [0.668, 2.201, 13.6], [5.876, 7.171, 14.417]]}, "run_times": ["melt and quench of 2 cells with the learned potential PET-MAD, 64 runs (168 atoms): 2,407 to 5,410 s each on 4 vCPUs (AMD EPYC, Intel Xeon).", "r²SCAN relaxation, 128 runs (168 atoms): 108 to 1,601 s each on 16 vCPUs (AMD EPYC, Intel Xeon).", "HSE06 single point, 4 runs (168 atoms): 664 to 1,218 s each on 16 vCPUs (AMD EPYC, Intel Xeon)."]}